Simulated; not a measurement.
{"formula": "SrSF", "space_group": "Cmce", "property": "point defect", "of": {"defect": "F vacancy"}, "method": {"name": "r²SCAN supercell at one k-point, searched from several starting structures in PBEsol, corrected for its size, and set against HSE06's band edges", "program": "VASP 6.6.1, with our DFT code for the band edges and the permittivity, and pydefect 0.10.1 for the correction", "known_error": "Seven anion vacancies' levels were 0.6 eV from measured ones on average; formation energies were 0.5 eV off for Schottky and Frenkel pairs, nearly all in halides, and a like calculation of neutral oxygen vacancies was 0.8 eV off."}, "notes": ["Charges from +3 to −3 were calculated, in a supercell of 72 atoms whose images lie 12.1 Å apart. There, at one mean-value k-point, away from Γ, VASP relaxed 18 defect structures with PBEsol, and then, with r²SCAN, the best at each charge that the defect held. A relaxation stops, often at its first step in the second functional, once it is predicted to gain under 4 meV more in the first or 8 meV in the second, and that gain is counted. One that runs out of steps may have up to 50 meV left. The size correction (after Kumagai and Oba) uses a static permittivity of 8.3 to 8.6 by axis.", "The remaining notes are on the crystal's structure and ground state.", "The gap in r²SCAN is typically 20 to 30% too narrow, by our tests."], "structure": {"cell": {"a": 13.201, "b": 6.047, "c": 6.042}, "sites": [["Sr", "8d", 0.1489, 0, 0], ["S", "8f", 0, 0.1234, 0.3766], ["F", "8e", 0.25, 0.2573, 0.25]], "relaxed_in": "r²SCAN", "starting_structure": "a calculated one from the Alexandria database"}, "values": {"host_band_gap_eV": 2.72, "stable_charges": [1, -1, -2, -3], "transition_levels": [{"charges": "+1/-1", "above_valence_band_eV": 0.44, "below_conduction_band_eV": 2.29}, {"charges": "-1/-2", "above_valence_band_eV": 2.08, "below_conduction_band_eV": 0.64}, {"charges": "-2/-3", "above_valence_band_eV": 2.4, "below_conduction_band_eV": 0.32}], "formation_energy_with_fermi_level_at_valence_band_top_eV": {"+1": 1.62, "-1": 2.49, "-2": 4.58, "-3": 6.98}, "formation_energy_with_fermi_level_in_mid_gap_eV": 1.13, "growth_for_these_energies": {"favours_the_defect": "most", "chemical_potentials_from_elements_at_0_K_eV": {"F": -3.9}, "in_equilibrium_with": ["the phases into which the crystal would decompose, in its place", "elemental S", "solid SrF₂ from the Materials Project", "solid SrS from the Materials Project"]}, "unpaired_electrons": {"+1": 0, "-1": 0, "-2": 1, "-3": 0}, "capture_of_a_carrier": {"charge_before": -2, "captures": "hole", "zero_phonon_line_eV": 2.08, "relaxation_energy_eV": 1.21, "mean_phonon_energy_meV": 27, "huang_rhys_factor": 43.9, "classical_barrier_to_nonradiative_capture_eV": 0.16, "emission_peak_if_radiative_eV": 0.88, "emission_width_at_300_K_eV": 0.61}}, "ground_state": {"method": "r²SCAN", "program": "our DFT code", "energy_above_hull_meV_per_atom": 13, "magnetic_order": "none"}, "notes_on_the_results": {"notes": ["Aligned by the mean electrostatic potential, HSE06's valence-band top lies 0.39 eV below r²SCAN's, and its conduction-band bottom 0.31 eV above r²SCAN's, whose gap is 2.02 eV with the supercell's settings. Unless it is said below, a deep level stays put while those edges move, so its depth changes by that edge's shift.", "The level (+1/−1) takes more than one electron at once (negative U), and there the charge 0 lies 0.24 eV higher with its hole self-trapped (and its self-interaction taken out).", "At a charge of +1, its 4 nearest Sr (at first 2.49 to 2.55 Å away) move about 0.2 Å outwards, and its 4 nearest F (at first 3.02 Å away) move about 0.15 Å inwards. At a charge of −1, one S atom nearby moves 3.3 Å, into the empty site, and then has 4 Sr at 2.66 to 2.76 Å and 4 F at 3.21 Å. At a charge of −2, with one unpaired electron and 81% of the atoms' spin on three S, one S atom nearby moves 3.3 Å, into the empty site, and then has 4 Sr at 2.70 to 2.74 Å and 4 F at 3.19 to 3.24 Å. At a charge of −3, one S atom nearby moves 3.3 Å, into the empty site, and then has 4 Sr at 2.70 to 2.74 Å and 4 F at 3.18 to 3.24 Å.", "These energies put the crystal 13 meV per atom above its competing phases of other formulas, which is within the functional's error, so it is taken as level with them, which narrows the chemical potentials' range or fixes them.", "At a charge of −2 the defect can capture a hole from the valence-band top, which frees 2.08 eV. The atoms then move, by 10.4 amu^½ Å in mass-weighted distance, and give 1.21 eV to phonons, so the emission peaks at 0.88 eV. Of that relaxation, 0.18 eV is the correction for the cell's size, mostly for the ions' polarisation beyond it. The motion and its forces are only those within the cell. By the forces that set off that motion, the phonons' mean energy is 27 meV, and so the Huang–Rhys factor is 44. That makes the band 0.43 eV wide at half its height in the cold, and 0.61 eV at 300 K. The two states' parabolas cross 0.16 eV up, which is the classical barrier to capture without light. Any error in HSE06's gap passes into these energies. Stiff modes rule the phonons' mean energy, so the Huang–Rhys factor is a lower bound. In our tests in GaN, this method's emission peaks were 0.15 to 0.9 eV too low.", "With the Fermi level at the valence-band top, the formation energy is 2.29 eV at a charge of 0. By these runs that charge is never stable.", "F₂ is taken as no richer than at 1000 K and 1 bar, and all else is at 0 K. With the Fermi level less than 0.44 eV below the conduction-band bottom its energy is below zero, so it would form until it had pushed the Fermi level back.", "The size correction reaches 1.6 eV, so the energy at a charge of −3 is less sure. By this method, the last electron at a charge of −2 and −3 is bound hardly more deeply, if at all, than one that traps itself in the perfect crystal, which gains 1.19 eV with its self-interaction avoided. So it may belong or pass to the host, and those charges may not be stable. At a charge of −1, −2 and −3 it has in effect become S on F's site beside a vacancy of S. No barrier to that change was calculated, so a plain vacancy may persist, with other levels. Only the nearest neighbours are listed, so longer bonds may be left out. HSE06 often makes so wide a gap too narrow, by a few tenths of an eV or, in the widest, by over 2 eV, so levels may lie further from one edge or both than is given, and one just inside the true gap may be missed. The edges' error also passes into the formation energies of charged states, and of those with a shallow or localised carrier."]}, "run_times": {"this_property": ["Our DFT code, r²SCAN single point (12 atoms, 36 k-points): 10 s on 4 vCPUs (Intel Xeon Platinum 8259CL).", "Our DFT code, HSE06 single point with band energies (12 atoms, 36 k-points, bands at 3 k-points): 50 s on 16 vCPUs (AMD EPYC).", "Our DFT code, r²SCAN single point with band energies (12 atoms, 90 k-points, bands at 4 k-points): 10 s on 4 vCPUs (AMD EPYC).", "Our DFT code, r²SCAN DFPT Γ-point phonons, permittivity and Born charges with their ground state (12 atoms, 64 k-points, further k-points of its own for the field's response): 41 s on 16 vCPUs (AMD EPYC).", "pydefect, finite-size charge corrections, 31 runs: 2 to 4 s each on 4 vCPUs, summing to 84 s.", "Its runs, timed or not, include those on the perfect crystal, and any on an element, but not those behind its hull of competing phases."]}}